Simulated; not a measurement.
{"formula": "CrFe11Si4", "space_group": "R-3m", "property": "electric field gradients and quadrupole couplings", "method": {"name": "r²SCAN", "program": "dft", "known_error": "In our tests on 74 crystals, none a known magnet or with a U, 83 quadrupole couplings lay typically 10% from the measured ones, but small ones can be far off, and in four salts with nearly degenerate d orbitals Fe's Mössbauer splittings were mostly 1.6 to 3 times too large."}, "notes": ["The gradients are for atoms at rest. Vzz is the tensor's principal value of largest size. A coupling is the size of eQVzz/h, for the isotope's tabulated quadrupole moment Q (Stone, IAEA, INDC(NDS)-0833, 2021). A site's number counts its element's sites in the structure's order.", "The gradients are those of the magnetic state, whose order, uneven filling of the orbitals or slight distortion can give a site a gradient or an asymmetry that the structure's symmetry forbids. Where it makes a site's atoms differ, the largest is given. An NQR line leaves out the hyperfine field of that order, which would split it.", "The remaining notes are on the crystal's structure and ground state.", "r²SCAN puts the magnetic metals Cr, Fe and Co too low in energy beside many of their compounds, so one that has been made can seem unstable, most of all where that element is among its competing phases.", "r²SCAN can give a metal moments that are too large, or that the real one lacks, and can choose the wrong order."], "caution": "Some of these results are doubtful; see the notes after them.", "values": {"sites": {"Cr": {"Vzz_1e21_V_per_m2": 1.32, "asymmetry": 0.0, "Vzz_axis": "along c (towards a neighbouring Fe)", "isotope": "53Cr", "quadrupole_coupling_size_MHz": 4.79, "highest_NQR_line_MHz": 2.39}, "Fe1": {"Vzz_1e21_V_per_m2": -0.13, "asymmetry": 0.0}, "Fe2": {"Vzz_1e21_V_per_m2": 1.13, "asymmetry": 0.0}, "Fe3": {"Vzz_1e21_V_per_m2": -0.42, "asymmetry": 0.0}, "Fe4": {"Vzz_1e21_V_per_m2": 0.11, "asymmetry": 0.0}, "Fe5": {"Vzz_1e21_V_per_m2": -1.13, "asymmetry": 0.0}, "Fe6": {"Vzz_1e21_V_per_m2": -0.19, "asymmetry": 0.0}, "Si1": {"Vzz_1e21_V_per_m2": 0.04}, "Si2": {"Vzz_1e21_V_per_m2": -0.72, "asymmetry": 0.0}}}, "structure": {"cell": {"a": 3.983, "c": 38.78}, "sites": [["Cr", "3a", 0, 0, 0], ["Fe", "3b", 0, 0, 0.5], ["Fe", "6c", 0, 0, 0.0615], ["Fe", "6c", 0, 0, 0.1877], ["Fe", "6c", 0, 0, 0.25], ["Fe", "6c", 0, 0, 0.3139], ["Fe", "6c", 0, 0, 0.4373], ["Si", "6c", 0, 0, 0.1249], ["Si", "6c", 0, 0, 0.3752]], "relaxed_in": "r²SCAN", "starting_structure": "a calculated one from the Materials Project"}, "ground_state": {"method": "r²SCAN", "program": "dft", "energy_above_hull_meV_per_atom": 44, "magnetic_order": "antiferromagnetic"}, "notes_on_the_results": {"notes": ["By Löwdin's projections, Cr's d orbitals hold 5.26 electrons, and dxy + dx²−y² − (dxz + dyz)/2 − dz² is +0.05, with z along the axis of Vzz. These counts move charge from anions to cations, so they compare only between sites with like neighbours, and to about 0.03 electron. A positive imbalance makes Vzz more positive, but uneven p orbitals, which aren't counted, often outweigh it.", "At Fe1, Fe2, Fe3, Fe4, Fe5, Fe6, Si1 and Si2, a coarser mesh of k-points may change the gradient by up to a quarter, or by 0.04 × 10²¹ V/m² where it is small.", "At Si1 the asymmetry comes out as 0.00. Only Vzz is given as a value, and it shows only that the gradient is near zero, since in a metal so small a one may be mostly the k-mesh's noise."]}, "run_times": {"this_property": ["r²SCAN single point with electric field gradients, 2 runs (32 atoms, spin-polarised): 44 s (196 k-points) and 83 s (361 k-points) on 16 vCPUs (AMD EPYC).", "r²SCAN single point (32 atoms, 578 k-points, spin-polarised): 2.2 min on 16 vCPUs (AMD EPYC).", "Together these used 70 vCPU-minutes."]}}